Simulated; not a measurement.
{"formula": "BiScTe3", "space_group": "R3m", "property": "Seebeck coefficient against doping and temperature", "of": {"carriers": "holes"}, "method": {"name": "Boltzmann equation at a constant relaxation time, on r²SCAN's bands with spin–orbit coupling and without rVV10", "program": "The DFT code and BoltzTraP2 26.3.1", "known_error": "In our tests on six undoped semimetals at 300 K, it had the wrong sign in four, and missed the measured coefficients by 9 to 177 μV/K. In later tests with the DFT code on ScAs and WSi₂, whose bands overlap by over 1 eV, it had the right signs, and missed their small coefficients by up to 7 μV/K. In our tests on 18 doped crystals with gaps under 1 eV in r²SCAN, it missed 76 measured coefficients by 24 μV/K in the median, and nine in ten by under 100. Our checks add no k-points between the lines that a note describes, so a value can occasionally be off by several times what they show, above all where many bands cross near an edge, as in a supercell."}, "notes": ["Each mass is that of one parabolic band with as many holes and the same conductivity or Seebeck coefficient. Those are of the holes alone, and count the undoped crystal's own among them.", "The values without an axis are for grains of all orientations side by side.", "While one sign of carrier conducts, the coefficient depends on how the relaxation time changes with energy, and not on its length. The second set of values has scattering in proportion to the density of states, which in doped crystals missed measurements by more, nearly always falling short, and sometimes had the wrong sign.", "Doping only moves the Fermi level in the static crystal's bands, which is crude at 10²¹ per cm³. Phonon drag and polarons are left out, and whether the crystal can be so doped or so heated isn't calculated.", "The remaining notes are on the crystal's structure and ground state.", "Without spin–orbit coupling, the gap in r²SCAN+rVV10 of a compound of Pb, Bi or Po can be far wider than the real one, as it is in PbTe and Bi₂Te₃.", "With spin–orbit coupling a gap in r²SCAN+rVV10 is usually too narrow, so it needn't be nearer the real one than the gap without."], "caution": "Some of these results are doubtful; see the notes after them.", "structure": {"cell": {"a": 4.248, "c": 30.965}, "sites": [["Bi", "3a", 0, 0, 0], ["Sc", "3a", 0, 0, 0.2038], ["Te", "3a", 0, 0, 0.3895], ["Te", "3a", 0, 0, 0.5946], ["Te", "3a", 0, 0, 0.8221]], "relaxed_in": "r²SCAN+rVV10", "starting_structure": "a calculated one, made by putting other elements into a structure from the Materials Project or the Crystallography Open Database and relaxing it with the learned potential PET-OMat"}, "values": {"net_doping_per_cm3": [1e+18, 1e+19, 1e+20, 1e+21], "seebeck_coefficient_microvolt_per_K": {"300 K": [28, 96, 76, 26], "600 K": [21, 80, 135, 52], "900 K": [32, 60, 160, 78]}, "seebeck_coefficient_with_scattering_by_density_of_states_microvolt_per_K": {"300 K": [null, null, -8, 7], "600 K": [24, 31, 7, 16], "900 K": [9, 13, 20, 22]}, "seebeck_coefficient_by_axis_microvolt_per_K": {"a": {"300 K": [12, 91, 79, 25], "600 K": [1, 63, 137, 51], "900 K": [14, 42, 157, 76]}, "c": {"300 K": [126, 120, 67, 30], "600 K": [153, 167, 127, 57], "900 K": [158, 171, 172, 85]}}, "conductivity_over_relaxation_time_1e18_per_ohm_m_s": {"300 K": [0.7, 1.3, 7.0, 42], "600 K": [1.8, 1.9, 6.7, 41], "900 K": [3.4, 3.5, 6.6, 40]}, "conductivity_over_relaxation_time_by_axis_1e18_per_ohm_m_s": {"a": {"300 K": [0.9, 1.6, 8.4, 52], "600 K": [2.3, 2.5, 8.1, 51], "900 K": [4.4, 4.5, 8.1, 49]}, "c": {"300 K": [0.29, 0.75, 4.3, 23], "600 K": [0.72, 0.94, 3.9, 22], "900 K": [1.3, 1.5, 3.6, 22]}}, "undoped_seebeck_coefficient_microvolt_per_K": {"300 K": -1, "600 K": 14, "900 K": 29}, "undoped_seebeck_coefficient_with_scattering_by_density_of_states_microvolt_per_K": {"300 K": 30, "600 K": 22, "900 K": 8}, "undoped_seebeck_coefficient_by_axis_microvolt_per_K": {"a": {"300 K": -18, "600 K": -7, "900 K": 10}, "c": {"300 K": 111, "600 K": 150, "900 K": 157}}, "undoped_conductivity_over_relaxation_time_1e18_per_ohm_m_s": {"300 K": 0.68, "600 K": 1.8, "900 K": 3.4}, "undoped_conductivity_over_relaxation_time_by_axis_1e18_per_ohm_m_s": {"a": {"300 K": 0.9, "600 K": 2.3, "900 K": 4.4}, "c": {"300 K": 0.26, "600 K": 0.7, "900 K": 1.3}}, "undoped_carriers_of_each_sign_per_cm3": {"300 K": 2.2e+18, "600 K": 1e+19, "900 K": 2.6e+19}, "fermi_level_below_the_valence_band_top_eV": {"300 K": [0.0, 0.05, 0.21, 0.48], "600 K": [0.01, 0.03, 0.18, 0.47], "900 K": [0.0, 0.02, 0.13, 0.45]}, "conductivity_mass_in_electron_masses": {"300 K": [0.17, 0.22, 0.4, 0.66], "600 K": [0.29, 0.31, 0.43, 0.68], "900 K": [0.4, 0.41, 0.47, 0.71]}, "seebeck_mass_in_electron_masses": {"300 K": [0.18, 0.2, 0.57, 0.85], "600 K": [0.31, 0.33, 0.59, 0.89], "900 K": [0.5, 0.51, 0.65, 0.9]}, "highest_power_factor_over_relaxation_time_1e10_W_per_m_K2_s": {"300 K": 5.5, "600 K": 16, "900 K": 28}, "doping_at_that_power_factor_per_cm3": {"300 K": 3e+20, "600 K": 3e+20, "900 K": 4e+20}, "seebeck_coefficient_at_that_power_factor_microvolt_per_K": {"300 K": 60, "600 K": 99, "900 K": 117}, "with_a_coefficient_of_at_least_100_microvolt_per_K": {"highest_power_factor_over_relaxation_time_1e10_W_per_m_K2_s": {"600 K": 16}, "doping_at_that_power_factor_per_cm3": {"600 K": 3e+20}, "seebeck_coefficient_at_that_power_factor_microvolt_per_K": {"600 K": 100}}, "gap_of_these_bands_eV": 0.02}, "ground_state": {"method": "r²SCAN+rVV10", "program": "dft", "energy_above_hull_meV_per_atom": 23, "magnetic_order": "none"}, "notes_on_the_results": {"notes": ["The undoped crystal's own electrons and holes change the coefficient by 10 μV/K or more up to 10¹⁹ per cm³ at 300 K, up to 10¹⁹ at 600 K and up to 10²⁰ at 900 K, and the second set's often at heavier doping and lower temperature too. Those values hang on the gap, and on giving electrons and holes the same relaxation time. r²SCAN usually makes a gap too narrow. HSE06 gives these bands a gap of 0.02 eV.", "The bands have a gap of 0.02 eV, against a gap of 1.02 eV without spin–orbit coupling. A narrow gap or an overlap can change much with the method, and these results with it.", "Within 0.3 eV of their top, the valence bands have maxima at a point near k = (0.02, 0.02, 1.5) (one valley, in one spin–orbit branch) and at the zone-boundary point k = (0, 0, 1.5) (one valley, 0.24 eV lower). Here k is in the reciprocal axes of the conventional cell. Valleys with a barrier of under 15 meV between them count as one. Where the coupling parts the spins, a valley that is named for a point may lie beside it. Where two bands cross, the interpolation can make the crossing look like a valley.", "The sums count the calculated bands' states within 1.2 eV of the band edges, with BoltzTraP2's limit on the Fermi function's argument (fd._FD_XMAX) set to 60. For the second set, our script finds the mean squared velocity at each energy in bins of 0.005 meV, on up to eight randomly shifted k-meshes.", "BoltzTraP2 interpolated the bands from 882 k-points that symmetry leaves distinct, and misses further points near the edges by about 2 meV. The crystal's lattice planes lie up to 10.3 Å apart, so each k-point near a band edge was put on a line of 16 across the zone, at right angles to those planes. As a check, the sums were repeated with lines of half as many, and with a Fourier series that is smoother from one line to the next, and on a coarser mesh of the interpolated bands, each time with other random shifts. That changes the given tables of Seebeck coefficients and conductivities by 4% or less, with a coefficient's size taken as at least 86 μV/K and at most 500. Any that it changes by over 5%, or doesn't give, is null, as is an axis's coefficient wherever its conductivity is. So is any mass or power factor that rests on one, or itself changes by over 10%, or whose best doping isn't settled.", "The undoped values hang on the gap, and the coefficient above all on the assumption that electrons and holes have the same relaxation time. At 300 K the two sets disagree even in its sign, so the bands alone don't settle it.", "The highest power factor is sought among the dopings of 10¹⁷ to 10²¹ per cm³ that give the coefficient the carriers' own sign, and leave the Fermi level within 0.5 eV of the gap. At 300 and 600 K its coefficient is under 100 μV/K in size, so the carriers' own conduction of heat would leave a poor thermoelectric."]}, "run_times": {"this_property": ["r²SCAN single point, 2 runs (5 atoms): 5 s (64 k-points) and 17 s (338 k-points) on 4 vCPUs (Intel Xeon).", "r²SCAN single point with band energies, 4 runs (5 atoms, 64 k-points): from 5 s (bands at 19 k-points) to 8 s (bands at 49 k-points) on 4 vCPUs, summing to 26 s.", "r²SCAN+SOC single point with band energies, 4 runs (5 atoms, 64 k-points): from 12 s (bands at 42 k-points) to 19 s (bands at 80 k-points) on 16 vCPUs (AMD EPYC), summing to 61 s.", "r²SCAN+SOC single point with band energies, 3 runs (5 atoms, 64 k-points, bands at 223 k-points): 1.9 to 5.2 min each on 4 vCPUs (Intel Xeon), summing to 11 min.", "BoltzTraP2, band interpolation and Boltzmann transport, 4 runs (5 atoms, 10 bands): from 48 s to 1.8 min (both of those: 882 irreducible k-points) on 4 vCPUs (AMD EPYC), summing to 4.7 min.", "BoltzTraP2, band interpolation and search for valleys (5 atoms, 10 bands, 219 irreducible k-points): 13 s on 4 vCPUs (Intel Xeon).", "Together these used 83 vCPU-minutes."]}}